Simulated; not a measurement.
{"formula": "TlAgZrTeSeS", "space_group": "P2_1/m", "property": "Bader charges", "method": {"name": "r²SCAN+rVV10, with Bader's analysis of the density", "program": "our DFT code", "known_error": "In our tests on over 100 crystals, our DFT code's and VASP's mean charges of an element differed by 0.01 e in the median, and by about 0.3 e at most, in perchlorates, where our DFT code's match a calculation with all the electrons."}, "notes": ["A Bader charge is not an oxidation state: in a salt it's usually smaller, and in an alloy it also counts how the atoms share the space.", "Our own script averages the atoms' charges, and gives any maximum of the density on a bond between two like atoms of a non-metal or metalloid to those atoms.", "Electrons between the atoms, as in an electride, count as an atom's unless the density has a maximum there.", "The values leave out spin–orbit coupling.", "The remaining notes are on the crystal's structure and ground state.", "r²SCAN+rVV10 puts Cu's and Ag's filled d levels too high, so such a compound's gap is typically 0.6 to 1.1 eV too narrow, and can close."], "values": {"mean_charges_e": {"Tl": 0.6, "Ag": 0.08, "Zr": 2.04, "Te": -0.59, "Se": -0.96, "S": -1.17}, "mean_basin_volumes_Å3": {"Tl": 28.7, "Ag": 19.5, "Zr": 13.5, "Te": 35.3, "Se": 30.4, "S": 25.9}}, "structure": {"cell": {"a": 8.329, "b": 3.939, "c": 9.866, "beta": 108.87}, "sites": [["Tl", "2e", 0.2322, 0.25, 0.2516], ["Ag", "2e", 0.0723, 0.25, 0.6058], ["Zr", "2e", 0.6755, 0.25, 0.1471], ["Te", "2e", 0.7115, 0.25, 0.4483], ["Se", "2e", 0.1097, 0.25, 0.8792], ["S", "2e", 0.5384, 0.25, 0.8716]], "relaxed_in": "r²SCAN+rVV10", "starting_structure": "a calculated one from the Open Quantum Materials Database"}, "ground_state": {"method": "r²SCAN+rVV10", "program": "our DFT code", "energy_above_hull_meV_per_atom": 12, "magnetic_order": "none"}, "run_times": {"this_property": ["Our DFT code, r²SCAN+rVV10 single point with Bader charges (12 atoms, 280 k-points): 26 s on 16 vCPUs (Intel Xeon)."]}}